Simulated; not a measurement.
{"fragment": "RhCl(CO)2", "formula": "RhC2O2Cl", "covered_by": "CH3*, 12 in the cell, or 7.6 a nm²", "face": "MnP-type RhSi(011)", "about": "Part of a network of reactions for the thermal atomic layer deposition of RhSi on itself. The slab was cut from the crystal at rev-vdW-DF2's lattice (a = 5.570, b = 3.107, c = 6.393 Å), and is 7.0 Å thick, with its lowest 50% of atoms held and Si outermost. In rev-vdW-DF2 it had the lowest surface energy of 38 endings of 9 low-index faces that aren't polar, each in its smallest cell, at chemical potentials midway between those of the film's equilibria with its two neighbouring solids. In rev-vdW-DF2's tests of this slab with Cl, CO and an adatom, a finer k-mesh than the energies' moved an energy of adsorption by up to 0.02 eV (1.2%), and more held layers by 0.05 eV (3.8%), where the percentages are of those energies' mean size. The film is taken to be this form of the crystal, though it may grow in another, or be amorphous.", "method": "Plane-wave PAW DFT in our DFT code. rev-vdW-DF2 made the structures and vibrations, from starts that learned potentials proposed, and r²SCAN+rVV10, optB88-vdW and RPBE are single points on those structures. optB88-vdW is close kin to rev-vdW-DF2, so their agreement shows little. RPBE has no dispersion, so it binds large fragments too weakly, to the slab and to each other. A star marks what is adsorbed. Energies are electronic, with no zero-point energy unless they say so. PET-MAD ran with D3 dispersion. The slab is Rh48Si48, with its lowest 48 atoms held, in a cell of 1.58 nm² by 27.5 Å, with a dipole correction. Its k-mesh is 2×2 shifted for structures and 2×2 shifted for energies, which are extrapolated from a Gaussian smearing of 0.2 eV. Each energy had a search for lower electronic states. rev-vdW-DF2's also tested for a magnet, and the other methods have spin only where it found one. In a bond or a structure the slab's atoms are marked (s) and the layer's (l), and z is from the slab's highest atom under the layer alone. Atoms count as bonded within 1.22 times the sum of their covalent radii plus 0.1 Å, and hollows of different stacking aren't told apart. Wavenumbers are with the slab held still, so by the reduced mass the stretch of a bond to one of its atoms is too low, by up to about half where that atom is much the lighter. The layer is held still too, so the stretch of a heavy atom's bond to one of its light atoms can be several times too low. The layer's copies are spectators, and whatever the equation names is added to them. Every structure has that same count, which stay whole on the slab but are arranged anew, and its energy is taken against the layer alone, as its own search arranged it, which needn't be the lowest way. What is added can squeeze the spectators into the rest of a small cell, which can cost more than on a wide face at this coverage. Only a metal atom that is added, bare or in a complex, may bond to spectators, and not if one of its ligands is their like. Any other bond to one counts as another species, and so as another step. Whether such a layer would form, or last at a process's temperature, isn't tested here.", "the_layer_alone_in_rev-vdW-DF2": {"copies_by_their_bonds": {"C to 1 Si": 8, "C to 1 Rh": 4}}, "known_errors": ["Against 9 binding energies of H, O and small molecules on Ru, Rh and Ir, derived from measurements, the mean absolute error was 0.33 eV (29% of the mean size) in rev-vdW-DF2, 0.49 (43%) in r²SCAN+rVV10, 0.33 (29%) in optB88-vdW and 0.29 (25%) in RPBE. In rev-vdW-DF2, all of them were too strong. RPBE's error is mostly that of NH₃ and two alkanes, which it binds too weakly or not at all. In rev-vdW-DF2, 7 differences between them of over 0.2 eV (0.61 on average) were 25% off, and 100% had the right sign. So rev-vdW-DF2 missed our pass mark (0.2 eV and 25%, with differences under 50% off and 85% right in sign). Trends between faces are barely tested. No measured case had a halogen, a precursor or a large ligand, or was on Mo or a compound.", "In all 26 whole reactions that were checked against tabulated enthalpies (of metal halides, carbonyls and RuO₄), all four methods put the way from the gaseous precursor to the film too far uphill, by a mean 1.6 to 1.9 eV a molecule (47% to 57% of the mean size). Their spread doesn't show this error, and how it's shared among the steps is unknown.", "That check is of clean faces. Among spectators only two values were checked, water's binding among O on Ru and CO's barrier to burning among O on Rh (with 0.44 of a layer, against the measured 0.5), and the mean absolute error was 0.18 eV (20% of the mean size) in rev-vdW-DF2, 0.33 (37%) in r²SCAN+rVV10, 0.18 (21%) in optB88-vdW and 0.27 (30%) in RPBE. These are too few for a pass.", "A lower arrangement may exist. A fragment that is no step's reactant has seldom had such a start.", "Of 161 random states and tops on covered faces, a search twice as long from another seed found one lower by over 0.1 eV for 29 (18%), by 1.12 eV at most, and only a higher one for 25. It found one for 1 of the 2 that had none.", "In 14 random cases with no spin in the narrower cells, VASP's r²SCAN+rVV10 gave the saddles' heights over their two ends within 0.008 eV of this program's on average (1.0% of their mean size), and 0.04 eV at worst."], "search": "The learned potential PET-MAD relaxed 56 starts, and then 48 changes to the lowest. The starts brought the free molecule down onto the layer or into a hole in it, or took its poses from the clean face, so a lower form may lie behind a barrier. Some were set aside, as it broke up (1 start). Another learned potential relaxed the lowest again. DFT relaxed 7 of the proposed structures.", "reaction": "RhCl(CO)2(g) → RhCl(CO)2*", "its_energy_eV": {"covered": {"rev-vdW-DF2": -1.93, "r²SCAN+rVV10": -2.15, "optB88-vdW": -1.85, "RPBE": 0.55, "range": "2.70 eV, 167% of their mean size (0.30 eV without RPBE)", "signs": "differ, but only by RPBE's"}, "clean": {"rev-vdW-DF2": -3.52, "r²SCAN+rVV10": -3.83, "optB88-vdW": -3.46, "RPBE": -2.0}}, "rise_from_the_clean_face_eV": {"rev-vdW-DF2": 1.59, "r²SCAN+rVV10": 1.68, "optB88-vdW": 1.6, "RPBE": 2.55, "range": "0.96 eV, 52% of their mean size (0.09 eV without RPBE)", "signs": "agree"}, "entrance": "PET-MAD pressed the molecule through the layer onto the slab and lifted it off in several ways, and DFT relaxed only the highest point of the lowest one or two, with the height of its centre held and springs that keep its bonds from stretching far, which can raise it. A point whose layer then moved by over 0.8 Å is passed over, so the easiest way in may be lower. It lay 5.2 Å from the slab, and at -0.13 eV against the free molecule in rev-vdW-DF2. So no clear barrier over the gas was seen, but the potential may hide one further in. The layer moved by up to 0.3 Å in that relaxation, so a point further in may lie higher.", "in_rev-vdW-DF2": {"bonded": "Rh to 4 Rh and 2 Si; C to 1 Rh (×2)", "bonded_on_the_clean_face": "Rh to 4 Rh and 2 Si; C to 1 Rh (×2); Cl to 1 Si", "bonds_to_the_slab_Å": {"Rh1–Si(s)": [2.36, 2.45], "Rh1–Rh(s)": [2.74, 2.81, 2.88, 3.07], "C2–Rh(s)": [2.05], "C4–Rh(s)": [2.04]}, "own_bonds_Å": {"Rh1–C2": 2.05, "C2–O3": 1.18, "Rh1–C4": 2.02, "C4–O5": 1.17, "Rh1–Cl6": 2.39}, "bader_charge_e": -1.14, "bader_charges_e": {"Rh1": -0.04, "C2": 0.79, "O3": -1.1, "C4": 0.82, "O5": -1.09, "Cl6": -0.51}, "work_function_eV": {"the_layer_alone": 4.35, "with_it": 5.05}, "wavenumbers_cm-1": "94 101 141 146 155 165 172 244 265 285 365 373 404 416 434 484 1798 1835", "to_the_nearest_spectators_Å": ["O3–H(l) 2.28", "O5–H(l) 2.40", "O3–H(l) 2.43"], "structure_Å": "Rh1 0.00 0.00 0.70; C2 1.10 1.72 0.88; O3 1.41 2.44 1.76; C4 -0.90 -1.76 1.12; O5 -1.36 -2.37 2.01; Cl6 -0.50 0.42 3.00; Si(s) -0.14 0.08 -1.74; Rh(s) -2.45 -0.14 -1.14; Rh(s) 1.86 1.29 -0.97; Rh(s) -0.74 2.32 -0.85; Rh(s) -0.45 -2.24 -0.81; Si(s) 1.96 -1.26 0.33; H(l) -0.58 3.43 2.30; H(l) -0.48 -4.58 2.34; H(l) 2.86 4.24 1.00"}, "doubts": ["Some of these results are doubtful; see the notes after them."], "notes_on_the_results": {"doubts": ["RhCl(CO)2*, with the layer, moves an atom of the slab by about 0.76 Å, so it doesn't simply lie on the face as that was cut.", "On PET-MAD 30 of 112 starts of RhCl(CO)2* on the clean face broke up, so it may split as it lands. Its state is only the lowest that stayed whole."]}, "run_times": ["a search for a fragment's layers with the learned potential PET-MAD (176 atoms): 6,219 s on 16 vCPUs (AMD EPYC).", "anneals by molecular dynamics, and relaxations with a learned potential, and not DFT (144 atoms): 70 s on one shared H100.", "relaxations with a learned potential, and not DFT, 2 runs (144 to 150 atoms): 1 to 2 s each on one shared H100.", "rev-vdW-DF2 relaxation of a slab in our DFT code, 12 runs (144 to 150 atoms): 134 to 839 s each on 16 vCPUs (AMD EPYC, Intel Xeon).", "rev-vdW-DF2 single point on a slab in our DFT code, with a search for lower electronic states, 6 runs (144 to 150 atoms): 53 to 621 s each on 16 vCPUs (AMD EPYC, Intel Xeon).", "a search for a fragment's poses with the learned potential PET-MAD (102 atoms): 1,365 s on 16 vCPUs (AMD EPYC).", "a search for a fragment's poses among spectators with the learned potential PET-MAD (150 atoms): 2,415 s on 16 vCPUs (Intel Xeon).", "r²SCAN+rVV10 single point on a slab in our DFT code, with a search for lower electronic states, 3 runs (144 to 150 atoms): 215 to 407 s each on 16 vCPUs (AMD EPYC, Intel Xeon).", "optB88-vdW single point on a slab in our DFT code, with a search for lower electronic states, 3 runs (144 to 150 atoms): 48 to 83 s each on 16 vCPUs (AMD EPYC, Intel Xeon).", "RPBE single point on a slab in our DFT code, with a search for lower electronic states, 3 runs (144 to 150 atoms): 39 to 129 s each on 16 vCPUs (AMD EPYC, Intel Xeon).", "rev-vdW-DF2 force constants of an adsorbate by finite differences in our DFT code (150 atoms): 1,026 s on 16 vCPUs (AMD EPYC).", "rev-vdW-DF2 relaxation with a molecule's height held in our DFT code, with the learned potential PET-MAD choosing the steps, 2 runs (150 atoms): 613 to 638 s each on 16 vCPUs (Intel Xeon)."]}